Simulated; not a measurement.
{"formula": "La4Al2O9", "space_group": "P2_1/c", "property": "point defect", "of": {"defect": "La on Al's site", "site": ["Al", "4e", 0.1503, 0.1937, 0.6229]}, "method": {"name": "HSE06 supercell at one k-point, with the atoms held where r²SCAN left them after a search in PBEsol, and corrected for its size", "program": "VASP 6.6.1, with our DFT code for the band gap and the permittivities, and pydefect 0.10.1 for the correction", "known_error": "This sort of defect wasn't checked systematically, but donors' levels deeper than 0.1 eV were 0.3 eV from measured ones on average, and anion vacancies' 0.5 eV; it binds localised holes less deeply than our study in r²SCAN, by up to 2 eV in the widest gaps."}, "notes": ["The remaining notes are on the crystal's structure and ground state.", "The gap in r²SCAN is typically 20 to 30% too narrow, by our tests."], "caution": "Some of these results are doubtful; see the notes after them.", "values": {"host_band_gap_eV": 5.71, "stable_charges": [2, 0, -1, -2, -3], "transition_levels": [{"charges": "+2/0", "above_valence_band_eV": 0.97, "below_conduction_band_eV": 4.75}, {"charges": "0/-1", "above_valence_band_eV": 5.05, "below_conduction_band_eV": 0.66}, {"charges": "-1/-2", "above_valence_band_eV": 5.47, "below_conduction_band_eV": 0.25}, {"charges": "-2/-3", "above_valence_band_eV": 5.55, "below_conduction_band_eV": 0.16}]}, "structure": {"cell": {"a": 7.946, "b": 11.087, "c": 11.449, "beta": 109.82}, "sites": [["La", "4e", 0.0246, 0.0943, 0.2922], ["La", "4e", 0.1667, 0.6256, 0.5737], ["La", "4e", 0.3369, 0.1262, 0.9173], ["La", "4e", 0.4721, 0.5811, 0.188], ["Al", "4e", 0.1503, 0.1937, 0.6229], ["Al", "4e", 0.2721, 0.6957, 0.8689], ["O", "4e", 0.0633, 0.7392, 0.8778], ["O", "4e", 0.0703, 0.0079, 0.8981], ["O", "4e", 0.1374, 0.2284, 0.4708], ["O", "4e", 0.2029, 0.0445, 0.6748], ["O", "4e", 0.2694, 0.7172, 0.2388], ["O", "4e", 0.281, 0.2156, 0.2471], ["O", "4e", 0.279, 0.5443, 0.8268], ["O", "4e", 0.4146, 0.7336, 0.0172], ["O", "4e", 0.4252, 0, 0.1064]], "relaxed_in": "r²SCAN", "starting_structure": "a calculated one from the Materials Project"}, "ground_state": {"method": "r²SCAN", "program": "our DFT code", "energy_above_hull_meV_per_atom": 12, "magnetic_order": "none"}, "notes_on_the_results": {"notes": ["Charges from +2 to −4 were calculated, in a supercell of 120 atoms whose images lie 11.5 Å apart. There, at one mean-value k-point, away from Γ, VASP relaxed 32 defect structures with PBEsol, and then, with r²SCAN, the best at each charge that the defect held. A relaxation stops, often at its first step in the second functional, once it is predicted to gain under 4 meV more in the first or 8 meV in the second, and that gain is counted. One that runs out of steps may have up to 50 meV left. The size correction (after Kumagai and Oba) uses a static permittivity of 13.2 to 17.8 by axis. Of two sites it is on the one that is lowest at a charge of 0, by 0.26 eV in PBEsol. Its other charges were started only there, and on another site its levels may differ.", "VASP then ran HSE06 on eight of the defect's structures and on the perfect cell, with the atoms held. Those are the states that were stable in r²SCAN or might become so, with any other spin that lay lowest in PBEsol but that neither of the two could hold, and the hybrid hasn't tested any other charge. The valence-band top is the perfect cell's highest level, moved by r²SCAN's step from its k-point to the true top, and the gap of 5.7 eV is HSE06's by our DFT code.", "As the Fermi level rises through the gap, the defect's charge goes from +2 to 0, then −1, then −2, then −3. (+2/0) lies 0.97 eV above the valence-band top and 4.75 eV below the conduction-band bottom. It takes more than one electron at once (negative U), and there the charge +1 lies 0.20 eV higher. (0/−1) lies 5.05 eV above the valence-band top and 0.66 eV below the conduction-band bottom. (−1/−2) lies 5.47 eV above the valence-band top and 0.25 eV below the conduction-band bottom. (−2/−3) lies 5.55 eV above the valence-band top and 0.16 eV below the conduction-band bottom.", "Counting from the valence-band top, the study from r²SCAN's energies, in the same gap, has (+2/+1) unsettled at 0.81 eV; (+1/0) at 1.06 eV; (0/−1) at 4.96 eV; (−1/−2) at 5.40 eV; (−2/−3) at 5.56 eV. That study's energy at a charge of +1 isn't plain r²SCAN's, whose self-interaction tends to spread a carrier. The trapped hole's energy is taken from its orbital, as calculated in the same structure without that carrier.", "At a charge of 0, it has 4 O at 2.18 to 2.44 Å, where Al had 4 O at 1.76 Å, and lies 0.8 Å off the site, and 2 O atoms have moved 0.7 Å off their sites. At a charge of −1, with one unpaired electron and 61% of the atoms' spin on three La, it has 4 O at 2.22 to 2.41 Å, where Al had 4 O at 1.76 Å, and lies 0.8 Å off the site. At a charge of −2, with two unpaired electrons and 60% of the atoms' spin on three La, it has 4 O at 2.26 to 2.38 Å, where Al had 4 O at 1.76 Å, and lies 0.6 Å off the site, and 2 O atoms have moved 0.7 Å away from the defect's site. At a charge of +2, it has 4 O at 2.13 to 2.49 Å, where Al had 4 O at 1.76 Å, and lies 1.0 Å off the site, and one O atom has moved 1.6 Å off its site, and two O have formed a bond of 1.49 Å. At a charge of −3, with one unpaired electron and 64% of the atoms' spin on five La, it has 4 O at 2.26 to 2.34 Å, where Al had 4 O at 1.76 Å, and lies 0.4 Å off the site, and 2 O atoms have moved 0.8 Å away from the defect's site.", "At a charge of +2, HSE06 leaves a force of 0.8 eV/Å, net of any in the perfect cell, on an atom, so that state might gain up to some tenths of an eV by relaxing. With self-interaction taken out, the study in r²SCAN traps a hole 1.06 eV from the valence-band top, at a charge of +1. Methods can differ by half an eV or more on such a carrier, even on one structure.", "Where La has a partly filled d or f shell, its levels are less sure, since its structures and spins come from semilocal functionals, and a hybrid too can misplace such a shell. Much of the conduction-band bottom lies on La, whose 4f levels r²SCAN misplaces, so the defect's levels are less sure than usual. That near the conduction-band bottom, and at so high a charge, (−1/−2) and (−2/−3) may not lie in the gap at all, given the error of the correction for the cell's size.", "Each charge's spin was chosen at a k-point that splits degenerate levels, and in PBEsol unless another came close there, so a higher one may be the true one. An electron that might trap itself beside it wasn't sought. This La has its usual valence at a charge of 0, so at −2 and −3 the last electrons may be trapped on the host's atoms beside it. This La has no valence electron left to give once the defect's charge is 0, so at +2 the further holes are on the host's atoms. Only the nearest neighbours are listed, so longer bonds may be left out.", "In r²SCAN another spin lay about as low at a charge of −3. The hybrid may not have been run with that spin, so such a charge may be more stable than it seems here.", "The charge −2 is stable by only 0.04 eV, which is within this method's error, so it may not be stable at all. In the study in r²SCAN, but for the move of the valence-band top to HSE06's, the last hole at a charge of +2 is bound hardly more deeply, if at all, than one that traps itself in the perfect crystal, which gains 0.65 eV with its self-interaction avoided. So it may belong or pass to the host, and that charge may not be stable. HSE06 often makes so wide a gap too narrow, by a few tenths of an eV or, in the widest, by over 2 eV, so levels may lie further from one edge or both than is given, and one just inside the true gap may be missed."]}, "run_times": {"this_property": ["Our DFT code, r²SCAN single point (60 atoms, 12 k-points): 15 s on 16 vCPUs (AMD EPYC).", "Our DFT code, HSE06 single point with band energies (60 atoms, 6 k-points, bands at 1 k-point): 7.9 min on 32 vCPUs (AMD EPYC).", "Our DFT code, r²SCAN single point with band energies (60 atoms, 24 k-points, bands at 4 k-points): 22 s on 16 vCPUs (AMD EPYC).", "Our DFT code, r²SCAN DFPT Γ-point phonons, permittivity and Born charges with their ground state (60 atoms, 12 k-points, further k-points of its own for the field's response): 6.8 min on 16 vCPUs (AMD EPYC).", "pydefect, finite-size charge corrections, 47 runs: 2 to 10 s each on 4 vCPUs, summing to 2.1 min.", "Its runs, timed or not, include those on the perfect crystal, and the semilocal search for the defect's structures."]}}